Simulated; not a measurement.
{"formula": "EuF3", "space_group": "Pnma", "property": "relaxed structure and ground state", "method": {"name": "PBE0", "program": "dft", "in_general": "The crystal is relaxed with density functional theory in a plane-wave PAW code, using PBE0, a hybrid functional with a quarter of exact exchange, with spin. DFT starts from a learned potential's guess (PET-MAD or PET-OMat) where that lies near the starting structure, and from the starting structure too where the guess goes far. A few collinear magnetic orders are tried wherever a moment survives, and the relaxation keeps the starting symmetry unless such an order lowers it. All this is at 0 K, for perfectly ordered crystals, without zero-point energy, spin–orbit coupling, a Hubbard U or long-range dispersion forces. Here r²SCAN relaxes each crystal first and searches its magnetic orders. PBE0 then relaxes it again on a coarser k-mesh, and its energy is corrected to the usual mesh by the change that r²SCAN shows between the two. In HSE06, where we tested it, that leaves an error of about 2 meV per atom in an insulator, and up to 20 in a metal. Where both functionals give a crystal no moments and a gap of over 0.15 eV, and r²SCAN shows that the coarser mesh displaces its structure, that is corrected in the same way."}, "notes": ["Eu's 4f electrons are in the valence. Functionals often place such levels poorly, and we haven't tested PBE0 on them."], "caution": "Some of these results are doubtful; see the notes after them.", "structure": {"cell": {"a": 6.634, "b": 7.029, "c": 4.402}, "sites": [["Eu", "4c", 0.1324, 0.25, 0.0654], ["F", "4c", 0.4809, 0.25, 0.9233], ["F", "8d", 0.1639, 0.5648, 0.8901]], "relaxed_in": "PBE0", "starting_structure": "a measured one from the Crystallography Open Database", "before_relaxation": {"space_group": "Pnma", "cell": {"a": 6.616, "b": 7.013, "c": 4.392}, "sites": [["Eu", "4c", 0.135, 0.25, 0.063], ["F", "4c", 0.478, 0.25, 0.924], ["F", "8d", 0.171, 0.565, 0.893]]}}, "values": {"volume_Å3_per_atom": 12.83, "density_g_per_cm3": 6.76, "formation_energy_eV_per_atom": -3.886, "band_gap_eV": 5.79, "least_direct_gap_eV": 5.79, "magnetic_order": "ferromagnetic", "net_spin_moment_μB_per_formula_unit": 6.0, "largest_atomic_spin_moment_μB": 5.89}, "measured": ["Measured at an unlisted temperature: a = 6.616 Å, b = 7.013 Å and c = 4.392 Å (Journal of Alloys and Compounds 347, 1, 2002; COD 1532444). The relaxed volume is 0.7% larger. In the measured cell, the relaxed fractional coordinates put every atom within 0.05 Å of its measured place."], "notes_on_the_results": {"notes": ["Relaxed EuF₃: space group Pnma, 16 atoms in the primitive cell, 12.83 Å³ per atom, 6.76 g/cm³", "Neighbours: Eu has 9 F at 2.35 to 2.46 Å. F1 has 3 Eu (1 at 2.37, 1 at 2.40 and 1 at 2.46 Å). F2 has 3 Eu (1 at 2.35, 1 at 2.36 and 1 at 2.37 Å). The shortest Eu–Eu distance is 3.69 Å.", "Formation energy: −3.886 eV per atom, from distorted bcc Eu (space group Cmme, antiferromagnetic in the lowest state that our search found in PBE0) and F₂ molecules.", "A moment of about 6 μB marks Eu as trivalent, or nearly so. The real trivalent ion has no moment in its ground state, since its orbital moment, which is left out here, cancels its spin. Functionals also tend to put its one empty majority-spin 4f level too low, which can make a gap far too narrow.", "Magnetism: undecided, since PBE0 can't rank its best parallel and opposed orders. The results here are for the one that is ferromagnetic, with a net moment of 6.00 μB per formula unit (μ₀M = 1.363 T). The pairs that F bridges at over 140° are Eu–F–Eu at 4.43 Å (140°). The moments within atomic spheres, whose radii are about 0.4 of each atom's shortest bond and so grow with it, are Eu 5.89 μB. r²SCAN searched the magnetic orders from 13 collinear starts, and its best with opposed spins was then relaxed in PBE0 too. In PBE0 that lies within 0.1 meV per Eu of parallel spins, which is too little to rank them. In r²SCAN itself, the best order with opposed spins lies 0.8 meV per Eu above parallel spins.", "This order strains the crystal by up to 0.3% and shifts atoms by up to 0.02 Å, which is averaged out in the structure above. Before that averaging, Eu has 9 F at 2.34 to 2.46 Å.", "r²SCAN had relaxed the crystal to 12.72 Å³ per atom.", "Band gap (PBE0): 5.79 eV, direct, at Γ. Both edges belong to the majority spin. The conduction bands are as low at the zone-boundary point k = (0.5, 0, 0), to within 0.01 eV. On this structure r²SCAN's gap is 0.77 eV, from the zone-boundary point k = (0, 0.5, 0.5) to Γ, and its least direct gap within one spin is 0.80 eV. Here k is in the reciprocal axes of the conventional cell."], "on_the_method": {"caveats": ["A moment of about 6 μB marks Eu as trivalent, or nearly so. The real trivalent ion has no moment in its ground state, since its orbital moment, which is left out here, cancels its spin. Functionals also tend to put its one empty majority-spin 4f level too low, which can make a gap far too narrow."]}}, "run_times": {"this_calculation": ["r²SCAN single point (16 atoms, 48 k-points, spin-polarised): 48 s on 4 vCPUs (AMD EPYC).", "r²SCAN relaxation, 2 runs (16 atoms, 90 k-points, spin-polarised, 7 steps): 45 to 88 s each on 16 vCPUs (AMD EPYC).", "r²SCAN single point, 20 runs (spin-polarised): from 6 s to 40 s (both of those: 32 atoms, 36 k-points, light settings) on 16 vCPUs, summing to 6.0 min.", "r²SCAN single point, 8 runs (16 atoms, spin-polarised, light settings): from 12 s to 22 s (both of those: 60 k-points) on 4 vCPUs (AMD EPYC), summing to 2.2 min.", "r²SCAN relaxation, 4 runs (32 atoms, spin-polarised): from 30 s (48 k-points, 6 steps) to 78 s (90 k-points, 2 steps) on 16 vCPUs, summing to 3.7 min.", "PBE0 single point, 2 runs (32 atoms, 3×3×3 k-mesh, spin-polarised): 97 s to 2.1 min each on 32 vCPUs (AMD EPYC).", "PBE0 single point (16 atoms, 40 k-points, spin-polarised): 40 s on 16 vCPUs (AMD EPYC).", "PBEsol+U single point, 4 runs (32 atoms, 9 k-points, spin-polarised): 10 to 19 s each on 4 vCPUs (AMD EPYC), summing to 56 s.", "PBEsol+U search for the lowest filling of the orbitals, 2 runs (32 atoms, 9 k-points, spin-polarised, light settings): 3.4 min each on 4 vCPUs (AMD EPYC).", "PBE0 single point, 2 runs (32 atoms, 3×3×3 k-mesh, spin-polarised): 9.1 to 18 min each on 32 vCPUs (AMD EPYC).", "PBE0 relaxation, 2 runs (32 atoms, 3×3×3 k-mesh, spin-polarised, 5 steps): 4.6 to 5.7 min each on 32 vCPUs.", "r²SCAN single point with band energies, 2 runs (16 atoms, 180 k-points, spin-polarised): 18 s (bands at 20 k-points) and 32 s (bands at 199 k-points) on 16 vCPUs.", "PBE0 single point with band energies (16 atoms, 40 k-points, bands at 1 k-point, spin-polarised): 54 s on 16 vCPUs (AMD EPYC).", "Together these used 26 vCPU-hours."]}}